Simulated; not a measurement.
{"formula": "Li3CuNi2O6", "space_group": "C2/m", "property": "magnetic ground state among collinear orders", "method": {"name": "r²SCAN+U (U = 2.4 eV on Ni)", "program": "dft", "known_error": "On oxides and halides with a U in our tests, it told rightly whether a magnet has a net moment or is an antiferromagnet in 158 of 184, missed measured ordered moments by 0.3 μB on average, and gave an order to 10 of 11 that really have none. Its competing phases and elements may have used any of our builds. Put on one zero, their energies agreed within 0.13 meV per atom in nine of ten, but about one magnetic run in fifty ended in another state."}, "notes": ["The moments are spins alone, and a site's is that within a sphere whose radius is about 0.4 of its atom's shortest bond.", "A label such as O1 counts that element's sites, in the structure's order.", "r²SCAN binds monovalent Cu in oxides too weakly against divalent Cu and the metal, by about 0.1 eV for each Cu atom in our test against measurement. So it makes Cu₂O unstable against CuO and Cu, though the real one is stable."], "caution": "Some of these results are doubtful; see the notes after them.", "structure": {"cell": {"a": 12.943, "b": 2.805, "c": 5.722, "beta": 102.94}, "sites": [["Li", "2a", 0, 0, 0], ["Li", "4i", 0.3389, 0, 0.6748], ["Cu", "2c", 0, 0, 0.5], ["Ni", "4i", 0.3359, 0, 0.1643], ["O", "4i", 0.1606, 0, 0.6081], ["O", "4i", 0.1687, 0, 0.0612], ["O", "4i", 0.5013, 0, 0.2625]], "relaxed_in": "r²SCAN+U (U = 2.4 eV on Ni)", "starting_structure": "a calculated one from the Materials Project"}, "values": {"magnetic_order": "antiferromagnetic", "kind_of_order_is_decided_in_this_method": true, "net_moment_μB_per_formula_unit": 0.0, "site_moments_μB": {"Cu": [1.0, -1.0], "Ni": [0.96, -0.96], "O1": [0.09, -0.09], "O2": [0.17, -0.17], "O3": [0.39, -0.39]}, "list_of_orders": [{"order": "the ground state's order (spins opposed in none of the Cu–Cu pairs at 2.81 Å, none of the Cu–Ni pairs at 2.89 Å, all of the Ni–Ni pairs at 2.93 Å and none of the Cu–Ni pairs at 4.95 Å)", "energy_meV_per_magnetic_atom": -9.7}, {"order": "spins opposed in none of the Cu–Cu pairs at 2.81 Å, none of the Cu–Ni pairs at 2.89 Å, all of the Ni–Ni pairs at 2.93 Å and all of the Cu–Ni pairs at 4.95 Å", "energy_meV_per_magnetic_atom": -8.9}, {"order": "spins opposed in none of the Cu–Cu pairs at 2.81 Å, none of the Cu–Ni pairs at 2.89 Å, none of the Ni–Ni pairs at 2.93 Å and all of the Cu–Ni pairs at 4.95 Å", "energy_meV_per_magnetic_atom": -3.3}, {"order": "parallel spins", "energy_meV_per_magnetic_atom": 0}, {"order": "Cu opposed to Ni (spins opposed in none of the Cu–Cu pairs at 2.81 Å, all of the Cu–Ni pairs at 2.89 Å, none of the Ni–Ni pairs at 2.93 Å and all of the Cu–Ni pairs at 4.95 Å)", "energy_meV_per_magnetic_atom": 12.2}, {"order": "spins opposed in all of the Cu–Cu pairs at 2.81 Å, half of the Cu–Ni pairs at 2.89 Å, half of the Ni–Ni pairs at 2.93 Å and half of the Cu–Ni pairs at 4.95 Å", "energy_meV_per_magnetic_atom": 21}]}, "ground_state": {"method": "r²SCAN+U", "program": "dft", "energy_above_hull_meV_per_atom": 25}, "notes_on_the_results": {"notes": ["By their coarse meshes of k-points, the list's energies can be several meV off.", "Spins are parallel out to 2.89 Å, and opposed in all of the Ni–Ni pairs at 2.93 Å. The spins form (100) layers 2.2 Å apart, three up and three down.", "This is the lowest state found from 14 collinear starts. The list's distances and energies, per Cu or Ni atom, are from rougher runs with fewer k-points, on the structure relaxed from parallel spins. With the full k-points, and relaxed only where that promised a gain, this state lies 9.7 meV per Cu or Ni atom below parallel spins. Relaxing this order promised next to no gain, so its structure is the one to which the parallel start relaxed. The list leaves out further states, from +6.4 up.", "The electrons with a U may settle in several states, and this is the lowest that a search found in this cell.", "The crystal has moments on Cu, which has no U, and in our tests on such compounds so narrow a gap in r²SCAN+U was typically a seventh of HSE06's."]}}